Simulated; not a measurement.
{"material": "Pb(001) on Ta₂C(0001) (anti-CdI₂ structure)", "family": "metal films on conducting carbides and nitrides", "design": {"metal": "Pb(001)", "substrate": "Ta2C(0001)"}, "interface": "Pb(001) on Ta₂C(0001) (anti-CdI₂ structure)", "metal_structure": "fcc", "model": "A clean film on a clean face, at 0 K. It is strained to a common cell with at least six of its atoms to a layer, and never to a smaller one or a multiple of that, even where the two lattices match, so it usually meets the face at many different sites. The work of adhesion is the work to part them, or twice the metal's surface energy if that is less. The contact angle follows from it by the Young–Dupré equation.", "method": "r²SCAN+rVV10 with PAW at 450 eV, in the DFT code. The learned potential PET-MAD searched for the face's reconstruction and the film's placing, and DFT relaxed the lowest that it found, with the ceramic's lower half held and the film's outer layers rigid. There is no dipole correction. Each material's crystal and surface energy, and an insulator's band edges, were calculated once beforehand, and aren't among this design's timed runs.", "check_against_measurements": {"summary": "The work of adhesion was compared with published wetting, mostly read at second hand (Samsonov 1980, Xiao 1996, Nicholas 1998, Frage 2002, and others). Nearly all is of liquid drops, whose works were divided by 0.78, the median ratio of the liquids' measured tensions to the calculated surface energies. Only six pairs on these crystals were scored, too few for a verdict. Changes between Ag, Cu, Co and Ni on TiN were 0.89 J/m² off, against 1.68 for predicting none. The one change of substrate was 2.7 J/m² off, against a single doubtful angle for Co on ZrN, so the least change is supported only for a change of metal. On TiN and TiC, Ag, Cu, Co and Sn came out 0.5 to 1.2 J/m² too high. Pairs that reacted in the laboratory or were disputed were left out, though some are allowed here, such as Co on TiC. The angle was not scored, and the height is unchecked. Those six are all on the rock salt structure. Two that were found later, Cu on Mo₂C and Ag on Ti₂SnC, were missed by 0.1 and 0.2 J/m². The second was calculated to wet fully, so its value is just twice silver's surface energy. The other structures are unchecked, as are films of Sb, Bi and compounds.", "properties": {"work of adhesion": {"bar": "missed, with an error in a change of 1.30 J/m² where at most 0.45 was allowed, on 4 independent changes where 8 were needed", "least_change_taken_as_resolved": "1.5 J/m²"}}}, "caution": "Some of these results are doubtful; see the notes after them.", "work_of_adhesion_J_per_m2": 0.93, "work_to_part_J_per_m2": 2.49, "work_to_part_before_sides_relax_J_per_m2": 2.77, "work_to_part_by_PET_MAD_J_per_m2": 2.13, "given_back_as_sides_relax_J_per_m2": {"film": 0.26, "ceramic": 0.02}, "contact_angle_degrees": 0, "metal_surface_energy_J_per_m2": 0.47, "ceramic_surface_energy_mean_of_both_faces_J_per_m2": 3.41, "first_layer_above_highest_ceramic_atom_angstrom": 2.47, "first_layer_to_nearest_ceramic_atom": {"Pb–Ta": {"least_angstrom": 2.87, "mean_angstrom": 2.93, "film_atoms": 11, "film_atoms_near_the_least": 11, "near_means_within_angstrom": 0.35}, "Pb–C": {"least_angstrom": 3.76, "mean_angstrom": 3.9, "film_atoms": 11, "film_atoms_near_the_least": 10, "near_means_within_angstrom": 0.35}}, "in_the_top_angstrom_of_a_cell_of_the_bare_face": "1 Ta", "area_angstrom2": 133.4, "film_principal_strains": [0.0103, -0.0218], "angle_as_laid_between_film_shortest_in_plane_bond_and_face_shortest_repeat_degrees": 4.0, "k_mesh": [3, 2, 1], "crystals": ["Ta₂C is indexed in P-3m1, with a = 3.103 Å, c = 4.933 Å, as DFT relaxed it. It started from the Crystallography Open Database's entry 8101059, which PET-MAD relaxed first."], "structure_relaxed_by_PET_MAD": {"cell_angstrom": [[3.103, 10.748, 0.0], [-12.411, 0.0, 0.0], [0.0, 0.0, 28.89]], "elements": ["Ta", "Ta", "Ta", "Ta", "Ta", "Ta", "Ta", "Ta", "Ta", "Ta", "Ta", "Ta", "Ta", "Ta", "Ta", "Ta", "C", "C", "C", "C", "C", "C", "C", "C", "C", "C", "C", "C", "C", "C", "C", "C", "Ta", "Ta", "Ta", "Ta", "Ta", "Ta", "Ta", "Ta", "Ta", "Ta", "Ta", "Ta", "Ta", "Ta", "Ta", "Ta", "Ta", "Ta", "Ta", "Ta", "Ta", "Ta", "Ta", "Ta", "Ta", "Ta", "Ta", "Ta", "Ta", "Ta", "Ta", "Ta", "C", "C", "C", "C", "C", "C", "C", "C", "C", "C", "C", "C", "C", "C", "C", "C", "Ta", "Ta", "Ta", "Ta", "Ta", "Ta", "Ta", "Ta", "Ta", "Ta", "Ta", "Ta", "Ta", "Ta", "Ta", "Ta", "Pb", "Pb", "Pb", "Pb", "Pb", "Pb", "Pb", "Pb", "Pb", "Pb", "Pb", "Pb", "Pb", "Pb", "Pb", "Pb", "Pb", "Pb", "Pb", "Pb", "Pb", "Pb", "Pb", "Pb", "Pb", "Pb", "Pb", "Pb", "Pb", "Pb", "Pb", "Pb", "Pb", "Pb", "Pb", "Pb", "Pb", "Pb", "Pb", "Pb", "Pb", "Pb", "Pb", "Pb"], "positions_angstrom": [[-1.55, 0.895, 5.5], [-4.653, 0.895, 5.5], [-7.756, 0.895, 5.5], [-10.858, 0.895, 5.5], [-3.101, 3.582, 5.5], [-6.204, 3.582, 5.5], [-9.307, 3.582, 5.5], [0.001, 3.582, 5.5], [-1.55, 6.269, 5.5], [-4.653, 6.269, 5.5], [-7.756, 6.269, 5.5], [1.553, 6.269, 5.5], [0.001, 8.956, 5.5], [-3.101, 8.956, 5.5], [-6.204, 8.956, 5.5], [-9.307, 8.956, 5.5], [-9.308, 10.748, 6.71], [0.001, 10.748, 6.71], [-3.102, 10.748, 6.71], [-6.205, 10.748, 6.71], [-1.551, 2.687, 6.71], [-4.654, 2.687, 6.71], [-7.756, 2.687, 6.71], [-10.859, 2.687, 6.71], [0.001, 5.374, 6.71], [-3.102, 5.374, 6.71], [-6.205, 5.374, 6.71], [-9.308, 5.374, 6.71], [1.552, 8.061, 6.71], [-1.551, 8.061, 6.71], [-4.654, 8.061, 6.71], [-7.756, 8.061, 6.71], [-3.103, 1.791, 7.956], [-6.206, 1.791, 7.956], [-9.308, 1.791, 7.956], [0.0, 1.791, 7.956], [-4.654, 4.478, 7.956], [-7.757, 4.478, 7.956], [-10.86, 4.478, 7.956], [-1.551, 4.478, 7.956], [-3.103, 7.166, 7.956], [-6.206, 7.166, 7.956], [-9.308, 7.166, 7.956], [0.0, 7.166, 7.956], [-1.551, 9.853, 7.956], [-4.654, 9.853, 7.956], [-7.757, 9.853, 7.956], [1.551, 9.853, 7.956], [-1.542, 0.899, 10.398], [-4.652, 0.892, 10.382], [-7.768, 0.891, 10.407], [-10.857, 0.902, 10.422], [-3.101, 3.589, 10.378], [-6.223, 3.583, 10.391], [-9.316, 3.576, 10.416], [0.005, 3.581, 10.403], [-1.547, 6.283, 10.389], [-4.663, 6.274, 10.389], [-7.76, 6.269, 10.403], [1.551, 6.266, 10.406], [0.009, 8.959, 10.396], [-3.099, 8.964, 10.394], [-6.204, 8.953, 10.405], [-9.306, 8.962, 10.401], [0.003, 0.015, 11.664], [-3.083, 0.002, 11.636], [-6.194, 0.005, 11.648], [-9.304, -0.014, 11.684], [-1.558, 2.7, 11.641], [-4.656, 2.689, 11.596], [-7.765, 2.675, 11.667], [-10.865, 2.691, 11.698], [-0.015, 5.372, 11.646], [-3.111, 5.385, 11.622], [-6.21, 5.371, 11.656], [-9.299, 5.374, 11.674], [1.542, 8.053, 11.639], [-1.539, 8.085, 11.638], [-4.646, 8.056, 11.654], [-7.747, 8.052, 11.66], [-3.117, 1.8, 12.859], [-6.195, 1.8, 12.86], [-9.304, 1.783, 12.943], [-0.031, 1.81, 12.919], [-4.653, 4.464, 12.855], [-7.768, 4.475, 12.904], [-10.867, 4.497, 12.901], [-1.569, 4.487, 12.868], [-3.09, 7.17, 12.856], [-6.195, 7.157, 12.931], [-9.31, 7.183, 12.878], [-0.012, 7.155, 12.918], [-1.532, 9.87, 12.894], [-4.636, 9.846, 12.898], [-7.753, 9.838, 12.882], [1.574, 9.835, 12.897], [-8.36, 11.263, 15.424], [0.642, 11.254, 15.39], [-1.954, 8.516, 15.452], [-4.138, 11.51, 15.483], [-6.41, 14.105, 15.484], [-9.543, 15.396, 15.485], [-1.611, 13.611, 15.462], [-4.697, 16.839, 15.466], [-10.763, 7.711, 15.498], [-0.993, 16.792, 15.38], [-6.169, 8.922, 15.523], [-8.446, 7.875, 18.305], [-11.259, 9.878, 18.222], [-0.852, 7.017, 18.218], [-3.671, 8.955, 18.361], [-6.464, 10.988, 18.383], [-9.353, 12.769, 18.2], [-1.682, 11.877, 18.362], [-4.468, 13.887, 18.341], [-7.423, 15.698, 18.278], [0.359, 14.786, 18.322], [-2.41, 16.769, 18.272], [-8.901, 10.404, 20.913], [0.69, 12.358, 20.913], [-1.285, 9.427, 20.913], [-4.105, 11.381, 20.913], [-6.926, 13.336, 20.913], [-9.747, 15.29, 20.913], [-2.131, 14.313, 20.913], [-4.952, 16.267, 20.913], [-10.875, 7.473, 20.913], [-0.156, 17.244, 20.913], [-6.08, 8.45, 20.913], [-8.478, 7.961, 23.39], [-11.298, 9.916, 23.39], [-0.862, 6.984, 23.39], [-3.682, 8.938, 23.39], [-6.503, 10.893, 23.39], [-9.324, 12.847, 23.39], [-1.708, 11.87, 23.39], [-4.528, 13.824, 23.39], [-7.349, 15.778, 23.39], [0.267, 14.801, 23.39], [-2.554, 16.756, 23.39]]}, "structure_relaxed_by_DFT": {"cell_angstrom": [[3.103, 10.748, 0.0], [-12.411, 0.0, 0.0], [0.0, 0.0, 28.89]], "elements": ["Ta", "Ta", "Ta", "Ta", "Ta", "Ta", "Ta", "Ta", "Ta", "Ta", "Ta", "Ta", "Ta", "Ta", "Ta", "Ta", "C", "C", "C", "C", "C", "C", "C", "C", "C", "C", "C", "C", "C", "C", "C", "C", "Ta", "Ta", "Ta", "Ta", "Ta", "Ta", "Ta", "Ta", "Ta", "Ta", "Ta", "Ta", "Ta", "Ta", "Ta", "Ta", "Ta", "Ta", "Ta", "Ta", "Ta", "Ta", "Ta", "Ta", "Ta", "Ta", "Ta", "Ta", "Ta", "Ta", "Ta", "Ta", "C", "C", "C", "C", "C", "C", "C", "C", "C", "C", "C", "C", "C", "C", "C", "C", "Ta", "Ta", "Ta", "Ta", "Ta", "Ta", "Ta", "Ta", "Ta", "Ta", "Ta", "Ta", "Ta", "Ta", "Ta", "Ta", "Pb", "Pb", "Pb", "Pb", "Pb", "Pb", "Pb", "Pb", "Pb", "Pb", "Pb", "Pb", "Pb", "Pb", "Pb", "Pb", "Pb", "Pb", "Pb", "Pb", "Pb", "Pb", "Pb", "Pb", "Pb", "Pb", "Pb", "Pb", "Pb", "Pb", "Pb", "Pb", "Pb", "Pb", "Pb", "Pb", "Pb", "Pb", "Pb", "Pb", "Pb", "Pb", "Pb", "Pb"], "positions_angstrom": [[-1.55, 0.895, 5.5], [-4.653, 0.895, 5.5], [-7.756, 0.895, 5.5], [-10.858, 0.895, 5.5], [-3.101, 3.582, 5.5], [-6.204, 3.582, 5.5], [-9.307, 3.582, 5.5], [0.001, 3.582, 5.5], [-1.55, 6.269, 5.5], [-4.653, 6.269, 5.5], [-7.756, 6.269, 5.5], [1.553, 6.269, 5.5], [0.001, 8.956, 5.5], [-3.101, 8.956, 5.5], [-6.204, 8.956, 5.5], [-9.307, 8.956, 5.5], [-9.308, 10.748, 6.71], [0.001, 10.748, 6.71], [-3.102, 10.748, 6.71], [-6.205, 10.748, 6.71], [-1.551, 2.687, 6.71], [-4.654, 2.687, 6.71], [-7.756, 2.687, 6.71], [-10.859, 2.687, 6.71], [0.001, 5.374, 6.71], [-3.102, 5.374, 6.71], [-6.205, 5.374, 6.71], [-9.308, 5.374, 6.71], [1.552, 8.061, 6.71], [-1.551, 8.061, 6.71], [-4.654, 8.061, 6.71], [-7.756, 8.061, 6.71], [-3.103, 1.791, 7.956], [-6.206, 1.791, 7.956], [-9.308, 1.791, 7.956], [0.0, 1.791, 7.956], [-4.654, 4.478, 7.956], [-7.757, 4.478, 7.956], [-10.86, 4.478, 7.956], [-1.551, 4.478, 7.956], [-3.103, 7.166, 7.956], [-6.206, 7.166, 7.956], [-9.308, 7.166, 7.956], [0.0, 7.166, 7.956], [-1.551, 9.853, 7.956], [-4.654, 9.853, 7.956], [-7.757, 9.853, 7.956], [1.551, 9.853, 7.956], [-1.548, 0.909, 10.42], [-4.657, 0.9, 10.405], [-7.771, 0.901, 10.423], [-10.864, 0.91, 10.442], [-3.106, 3.599, 10.402], [-6.225, 3.593, 10.41], [-9.324, 3.587, 10.439], [0.002, 3.595, 10.428], [-1.549, 6.286, 10.416], [-4.667, 6.281, 10.417], [-7.765, 6.276, 10.426], [1.546, 6.278, 10.428], [0.003, 8.968, 10.421], [-3.104, 8.967, 10.414], [-6.209, 8.961, 10.425], [-9.311, 8.969, 10.422], [-0.006, 0.023, 11.678], [-3.091, 0.014, 11.652], [-6.206, 0.011, 11.648], [-9.311, -0.009, 11.682], [-1.563, 2.71, 11.65], [-4.665, 2.698, 11.614], [-7.772, 2.683, 11.669], [-10.868, 2.7, 11.709], [-0.016, 5.382, 11.672], [-3.117, 5.392, 11.635], [-6.216, 5.38, 11.667], [-9.306, 5.379, 11.681], [1.536, 8.06, 11.661], [-1.543, 8.093, 11.654], [-4.652, 8.063, 11.664], [-7.756, 8.057, 11.663], [-3.12, 1.822, 12.861], [-6.2, 1.811, 12.869], [-9.307, 1.781, 12.93], [-0.04, 1.828, 12.915], [-4.656, 4.474, 12.871], [-7.764, 4.475, 12.903], [-10.873, 4.512, 12.919], [-1.583, 4.496, 12.882], [-3.084, 7.178, 12.87], [-6.204, 7.174, 12.914], [-9.321, 7.184, 12.888], [-0.019, 7.169, 12.928], [-1.546, 9.89, 12.901], [-4.638, 9.859, 12.893], [-7.764, 9.841, 12.891], [1.566, 9.844, 12.903], [-8.402, 11.215, 15.368], [0.544, 11.244, 15.341], [-1.818, 8.469, 15.386], [-4.08, 11.415, 15.43], [-6.357, 14.017, 15.406], [-9.569, 15.277, 15.442], [-1.665, 13.644, 15.381], [-4.667, 16.789, 15.401], [-10.782, 7.717, 15.439], [-1.018, 16.853, 15.355], [-6.153, 8.9, 15.435], [-8.512, 7.756, 18.087], [-11.26, 9.869, 18.116], [-0.82, 6.976, 18.066], [-3.612, 8.947, 18.232], [-6.474, 10.827, 18.236], [-9.324, 12.764, 18.037], [-1.658, 11.939, 18.192], [-4.539, 13.785, 18.245], [-7.455, 15.641, 17.987], [0.372, 14.809, 18.133], [-2.4, 16.737, 18.224], [-8.877, 10.394, 20.718], [0.714, 12.348, 20.718], [-1.261, 9.417, 20.718], [-4.082, 11.371, 20.718], [-6.902, 13.326, 20.718], [-9.723, 15.28, 20.718], [-2.107, 14.303, 20.718], [-4.928, 16.257, 20.718], [-10.851, 7.463, 20.718], [-0.133, 17.234, 20.718], [-6.056, 8.44, 20.718], [-8.454, 7.951, 23.195], [-11.274, 9.906, 23.195], [-0.838, 6.974, 23.195], [-3.658, 8.928, 23.195], [-6.479, 10.883, 23.195], [-9.3, 12.837, 23.195], [-1.684, 11.86, 23.195], [-4.505, 13.814, 23.195], [-7.326, 15.768, 23.195], [0.29, 14.791, 23.195], [-2.53, 16.746, 23.195]]}, "work_of_adhesion_is_capped": "The calculated work to part is larger than the metal's own work of cohesion, so the work of adhesion is the latter. The work to part is the interface's, and a margin of under about 0.1 J/m² doesn't settle which would break first.", "notes_on_the_results": {"warnings": ["The first layer's atoms have moved sideways against one another by 0.8 Å in rms, so that layer has turned or rearranged under the rest of the film, and the results are for that structure. In PET-MAD this placing takes 2.13 J/m² to part, against a median of 2.12 for all 16."]}, "run_times": ["search of a film's placings with PET-MAD (140 atoms): 70 s on 16 vCPUs (AMD EPYC).", "r²SCAN+rVV10 relaxation of a slab, 5 runs (44 to 140 atoms): 27 to 360 s each on 16 vCPUs (AMD EPYC, Intel Xeon)."]}